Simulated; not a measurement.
{"material": "amorphous SiO₂/largely crystalline HfO₂ with an oxide layer of 50% Dy and 50% La, at 3.6×10¹⁴ cations/cm²", "family": "thinner and thicker dipole layers between amorphous silica and largely crystalline hafnia", "design": {"dopant": "La", "codopant": "Dy", "share": 50, "cations": 4}, "added_cations_1e14_per_cm2": {"Dy": 1.81, "La": 1.81}, "method": "Learned potentials made this structure. NEP89 quenched the two films, and PET-MAD relaxed them, and then, with every mass set to 25 u, melted the middle of the stack at 5000 K, held it at 3200 K for 4.5 ps, cooled it to 1400 K in 9 ps and then to 100 K, and relaxed it. r²SCAN in our DFT code at 500 eV (PAW, Γ point, dipole correction) then relaxed it for up to 12 steps, towards 0.12 eV/Å. Atoms tagged 0 stayed where the potentials put them, and those tagged 2 moved as one body. The undoped stacks' and crystalline oxides' values were calculated beforehand in our DFT code, with the same PAW files. A threshold shift is the vacuum step of a blank, which is the same stack with a layer of HfO₂, less this stack's. The learned potential is poor for open 4f shells, so it melted Y in place of Dy, and only the DFT relaxation tells the two apart. There Dy is trivalent, with its 4f electrons held in the core, so their levels are left out of the gap. The blank's layer has as many cations as this one. What HSE06 adds to the blank is taken from a blank with eight. No cell was tested for whether bonds still join the silica to the hafnia.", "check_against_measurements": "At this dose the method failed its check. With La, Al and Y, mean shifts from the blank were 0.165 V off, where predicting no shift gives 0.166, though the three came out in the measured order. From the stack with no layer, which wasn't the check's zero, they were 0.05 V off. The measured values were interpolated or scaled from other doses, and the other elements and quantities are unchecked at this one. Measured with Dy alone, in other stacks: about −0.25 V from a 1 nm cap, of which an unknown share reached the interface (Van Elshocht et al., Journal of Vacuum Science and Technology B 27, 209, 2009). Measured with La alone, in other stacks: −55 mV for each 10¹⁴/cm² (Suarez-Segovia et al., IEEE Electron Device Letters), and −0.35 V from a cap of unknown dose (Sato et al., VLSI Symposium 2008).", "limits": "There is no silicon channel, gate metal or fixed charge, and the layer was put at the interface by hand. The potentials have no explicit long-range electrostatics. PET-MAD's energies favour large dipoles more than r²SCAN's do, so it probably exaggerates differences between layers. The slab's free faces can set its gap. The melt's height is fixed by an assumed volume for each oxide, which the added thickness mostly repeats.", "note": "This is one small glass. Its step scatters from glass to glass by 0.6 to 1.2 V, depending on the layer, so only the mean of many is a prediction. A state's shares are as our DFT code divides it among the atoms, and another division would give other shares.", "caution": "Some of these results are doubtful; see the notes after them.", "zero_of_the_shifts": "The blank only adds HfO₂ to HfO₂, which should shift nothing, yet its vacuum step lies 0.21 ± 0.05 V from that of the stack with no layer, for an unknown cause. So the zero of these shifts is unsure by about that much, and those from the blank were mostly more negative than the measured ones.", "threshold_shift_of_all_cells_V": {"mean": -0.312, "standard_error": 0.072, "cells": 128, "mean_from_the_stack_with_no_layer": -0.099}, "r2SCAN": {"vacuum_step_hafnia_less_silica_eV": -0.161, "slab_gap_eV": 3.837, "highest_filled_state_shares": {"Si": 0.0, "O": 0.96, "Hf": 0.04, "Dy": 0.0, "La": 0.0}, "lowest_empty_state_shares": {"Si": 0.04, "O": 0.47, "Hf": 0.26, "Dy": 0.01, "La": 0.22}, "threshold_shift_V": -1.778, "largest_force_left_eV_per_angstrom": 0.07, "dopants": {"Dy": {"effective_coordination_number": 5.6, "oxygen_bond_angstrom": 2.253, "share_of_its_oxygens_on_Si": 0.3, "share_of_its_oxygens_on_Hf": 0.6}, "La": {"effective_coordination_number": 4.56, "oxygen_bond_angstrom": 2.405, "share_of_its_oxygens_on_Si": 0.6, "share_of_its_oxygens_on_Hf": 0.5}}, "Si_O_Si_bridges": 41, "oxygens_on_one_Si": 14, "O_O_bonds": 0}, "structure_from_the_learned_potentials": {"cell_angstrom": [10.5, 10.5, 28.0], "elements": "Si O O Si O O O O O O O O O O Si O O O O Si O Si O Si O O O Si O O Si O Si Si O O O O O Si O O Si Si Si Si Si O O O O O O Si Si O O O Si Si Si Si O O O O O O Si Si O O O O O Hf O O Hf Hf O O O Hf Hf O Hf O Hf O O Hf O O O O O O O O O O Hf Hf O Hf O Hf Hf Hf O O Hf O O O O O O O O Hf O O O O O O Hf O O Hf O Hf Hf O Hf O Hf Hf Hf O O O Dy O O La O La O O Dy O", "tags": "0110000011001011011111110101001001100110111010111110011011000011000001101222211212122212221112222212212111211111211122111211212112221111222121221111111111", "positions_angstrom": [[5.218, 5.362, 7.986], [1.227, 4.042, 14.37], [9.83, 6.492, 9.977], [4.324, 3.213, 6.097], [1.137, 1.319, 5.912], [6.629, 0.207, 6.115], [0.399, 10.289, 8.067], [4.559, 6.758, 7.427], [3.284, 3.557, 10.022], [9.752, 3.489, 12.384], [2.836, 3.386, 5.455], [2.194, 7.564, 6.643], [0.671, 8.563, 10.243], [7.838, 1.337, 8.232], [1.848, 3.487, 9.282], [1.212, 4.978, 9.117], [4.456, 1.588, 6.226], [6.23, 8.633, 9.342], [7.316, 5.587, 11.424], [9.958, 2.972, 10.875], [5.5, 5.361, 9.558], [4.78, 9.455, 9.315], [5.312, 3.894, 11.765], [8.402, 9.724, 15.177], [0.028, 6.51, 5.494], [1.273, 6.599, 11.985], [10.154, 7.907, 7.648], [0.078, 7.32, 11.174], [5.563, 3.87, 5.221], [4.366, 4.037, 7.519], [2.274, 2.811, 14.046], [4.326, 9.26, 6.274], [7.028, 4.199, 5.922], [10.101, 5.234, 9.037], [9.472, 7.491, 12.294], [3.38, 8.829, 8.639], [7.637, 2.713, 6.131], [4.487, 9.626, 10.878], [2.983, 3.239, 12.644], [1.472, 2.885, 6.191], [3.161, 8.282, 12.579], [7.525, 9.015, 11.725], [4.641, 8.967, 12.393], [0.607, 7.782, 6.324], [2.779, 6.72, 12.571], [0.201, 0.11, 6.445], [7.431, 9.384, 10.171], [6.907, 3.16, 9.993], [1.466, 9.866, 16.382], [3.453, 2.665, 15.158], [5.004, 10.262, 13.28], [1.792, 2.91, 7.783], [9.182, 0.542, 6.134], [6.364, 4.552, 10.673], [7.637, 1.754, 9.737], [9.522, 5.233, 7.544], [6.878, 0.473, 10.394], [0.952, 2.634, 10.364], [10.381, 8.952, 8.88], [7.81, 1.194, 6.63], [5.103, 0.162, 6.667], [3.623, 8.076, 7.213], [9.374, 3.99, 9.766], [8.962, 1.692, 10.718], [5.194, 0.178, 8.275], [0.514, 9.245, 5.61], [6.644, 5.122, 7.218], [0.252, 3.848, 5.718], [9.777, 5.136, 5.957], [3.715, 4.085, 11.491], [3.554, 5.686, 11.597], [8.309, 4.967, 5.235], [1.066, 1.944, 17.052], [5.368, 8.398, 20.955], [5.369, 5.678, 20.77], [1.871, 6.933, 22.352], [1.87, 5.679, 20.77], [8.087, 8.171, 14.718], [2.116, 5.821, 18.657], [5.366, 1.678, 22.344], [7.072, 9.775, 19.035], [3.616, 0.384, 22.708], [3.323, 9.499, 19.004], [7.117, 9.515, 21.24], [0.118, 4.27, 21.258], [1.865, 3.153, 20.962], [1.641, 8.853, 18.057], [7.114, 2.825, 22.778], [8.865, 1.678, 22.346], [8.867, 3.156, 20.965], [9.424, 10.48, 14.145], [10.102, 3.254, 17.472], [9.586, 2.722, 15.441], [7.117, 8.079, 22.774], [1.861, 0.429, 20.757], [8.872, 5.684, 20.776], [8.864, 0.431, 20.757], [1.87, 8.4, 20.954], [1.711, 4.589, 17.018], [0.115, 2.824, 22.779], [5.366, 0.427, 20.756], [7.804, 5.406, 14.158], [3.617, 4.268, 21.25], [9.15, 6.044, 18.798], [0.077, 4.43, 19.104], [5.36, 5.428, 18.34], [3.619, 8.081, 22.773], [9.618, 4.261, 14.206], [8.096, 6.556, 16.007], [7.564, 7.148, 12.694], [1.979, 7.212, 16.868], [4.825, 4.123, 16.919], [5.368, 6.931, 22.353], [3.001, 6.138, 14.082], [3.864, 6.742, 18.57], [9.078, 4.987, 16.976], [7.114, 0.383, 22.713], [3.621, 5.636, 22.725], [8.491, 7.516, 17.674], [9.169, 10.064, 16.585], [5.615, 7.687, 12.732], [3.618, 9.516, 21.236], [7.221, 5.008, 19.077], [8.898, 1.945, 18.23], [7.119, 5.636, 22.73], [10.22, 6.092, 14.924], [8.869, 8.402, 20.962], [0.095, 9.727, 19.052], [8.847, 0.043, 18.586], [5.368, 3.152, 20.959], [0.126, 5.637, 22.734], [1.864, 1.678, 22.345], [0.499, 7.086, 18.86], [5.129, 10.073, 18.344], [1.588, 5.893, 15.476], [6.275, 6.11, 16.512], [0.119, 9.518, 21.238], [0.113, 0.383, 22.714], [8.871, 6.934, 22.359], [0.361, 0.743, 15.514], [7.117, 4.27, 21.256], [3.544, 4.264, 19.133], [3.615, 2.825, 22.774], [0.122, 8.081, 22.772], [4.95, 0.627, 15.325], [4.739, 1.307, 17.537], [6.19, 2.402, 14.248], [7.284, 0.961, 12.939], [5.072, 9.378, 16.602], [5.41, 4.429, 14.767], [1.472, 1.419, 14.018], [7.047, 0.049, 15.07], [3.184, 2.8, 17.499], [8.832, 9.291, 9.383]]}, "structure_after_r2SCAN": {"cell_angstrom": [10.5, 10.5, 28.0], "elements": "Si O O Si O O O O O O O O O O Si O O O O Si O Si O Si O O O Si O O Si O Si Si O O O O O Si O O Si Si Si Si Si O O O O O O Si Si O O O Si Si Si Si O O O O O O Si Si O O O O O Hf O O Hf Hf O O O Hf Hf O Hf O Hf O O Hf O O O O O O O O O O Hf Hf O Hf O Hf Hf Hf O O Hf O O O O O O O O Hf O O O O O O Hf O O Hf O Hf Hf O Hf O Hf Hf Hf O O O Dy O O La O La O O Dy O", "tags": "0110000011001011011111110101001001100110111010111110011011000011000001101222211212122212221112222212212111211111211122111211212112221111222121221111111111", "positions_angstrom": [[5.218, 5.362, 7.986], [1.041, 3.99, 14.311], [9.753, 6.468, 9.965], [4.324, 3.213, 6.097], [1.137, 1.319, 5.912], [6.629, 0.207, 6.115], [0.399, 10.289, 8.067], [4.559, 6.758, 7.427], [3.235, 3.493, 10.023], [9.613, 3.494, 12.343], [2.836, 3.386, 5.455], [2.194, 7.564, 6.643], [0.637, 8.52, 10.245], [7.838, 1.337, 8.232], [1.795, 3.457, 9.296], [1.168, 4.954, 9.151], [4.456, 1.588, 6.226], [6.215, 8.612, 9.305], [7.268, 5.535, 11.416], [9.877, 2.946, 10.862], [5.46, 5.342, 9.56], [4.78, 9.448, 9.306], [5.231, 3.858, 11.766], [8.173, 9.65, 15.153], [0.028, 6.51, 5.494], [1.148, 6.526, 11.984], [10.154, 7.907, 7.648], [-0.013, 7.295, 11.169], [5.563, 3.87, 5.221], [4.366, 4.037, 7.519], [2.06, 2.738, 14.005], [4.326, 9.26, 6.274], [7.028, 4.199, 5.922], [10.059, 5.207, 9.048], [9.364, 7.479, 12.27], [3.38, 8.829, 8.639], [7.637, 2.713, 6.131], [4.455, 9.608, 10.858], [2.883, 3.182, 12.656], [1.472, 2.885, 6.191], [3.047, 8.206, 12.493], [7.432, 8.975, 11.708], [4.521, 8.902, 12.354], [0.607, 7.782, 6.324], [2.658, 6.647, 12.558], [0.201, 0.11, 6.445], [7.408, 9.354, 10.158], [6.834, 3.114, 10.01], [1.235, 9.826, 16.335], [3.191, 2.539, 15.154], [4.817, 10.18, 13.282], [1.792, 2.91, 7.783], [9.182, 0.542, 6.134], [6.294, 4.513, 10.683], [7.588, 1.723, 9.738], [9.522, 5.233, 7.544], [6.829, 0.433, 10.363], [0.883, 2.614, 10.37], [10.381, 8.952, 8.88], [7.81, 1.194, 6.63], [5.103, 0.162, 6.667], [3.623, 8.076, 7.213], [9.314, 3.946, 9.72], [8.911, 1.648, 10.705], [5.194, 0.178, 8.275], [0.514, 9.245, 5.61], [6.644, 5.122, 7.218], [0.252, 3.848, 5.718], [9.777, 5.136, 5.957], [3.629, 4.016, 11.503], [3.443, 5.614, 11.594], [8.309, 4.967, 5.235], [0.747, 1.89, 16.996], [5.053, 8.261, 20.91], [5.054, 5.542, 20.726], [1.556, 6.796, 22.307], [1.555, 5.543, 20.726], [7.88, 8.094, 14.698], [1.834, 5.724, 18.623], [5.051, 1.541, 22.299], [6.77, 9.661, 18.991], [3.301, 0.248, 22.664], [3.013, 9.373, 18.957], [6.802, 9.379, 21.196], [-0.197, 4.134, 21.213], [1.55, 3.016, 20.917], [1.335, 8.776, 18.008], [6.799, 2.688, 22.733], [8.55, 1.541, 22.302], [8.552, 3.019, 20.92], [9.167, 10.418, 14.102], [9.751, 3.154, 17.421], [9.323, 2.685, 15.361], [6.802, 7.943, 22.729], [1.546, 0.292, 20.712], [8.556, 5.547, 20.732], [8.549, 0.294, 20.713], [1.554, 8.263, 20.909], [1.466, 4.525, 16.964], [-0.2, 2.688, 22.735], [5.051, 0.29, 20.712], [7.586, 5.35, 14.14], [3.302, 4.131, 21.206], [8.871, 5.948, 18.776], [-0.236, 4.303, 19.046], [5.07, 5.285, 18.322], [3.304, 7.944, 22.728], [9.42, 4.24, 14.167], [7.784, 6.481, 16.013], [7.461, 7.105, 12.694], [1.706, 7.15, 16.838], [4.564, 3.968, 16.901], [5.053, 6.795, 22.308], [2.852, 6.09, 14.078], [3.591, 6.616, 18.528], [8.77, 4.921, 16.936], [6.799, 0.246, 22.668], [3.306, 5.499, 22.68], [8.169, 7.426, 17.676], [8.951, 9.967, 16.55], [5.515, 7.636, 12.664], [3.303, 9.379, 21.192], [6.921, 4.866, 19.039], [8.561, 1.829, 18.153], [6.804, 5.5, 22.686], [10.022, 6.034, 14.914], [8.554, 8.266, 20.918], [-0.214, 9.616, 19.01], [8.54, -0.069, 18.556], [5.053, 3.015, 20.914], [-0.189, 5.5, 22.689], [1.549, 1.541, 22.3], [0.197, 6.972, 18.807], [4.826, 9.934, 18.313], [1.385, 5.832, 15.443], [5.969, 6.003, 16.487], [-0.196, 9.381, 21.194], [-0.202, 0.246, 22.669], [8.556, 6.798, 22.314], [0.125, 0.68, 15.456], [6.802, 4.133, 21.211], [3.232, 4.143, 19.088], [3.3, 2.689, 22.729], [-0.193, 7.944, 22.728], [4.714, 0.546, 15.323], [4.425, 1.171, 17.525], [5.923, 2.302, 14.237], [7.064, 0.901, 12.941], [4.827, 9.267, 16.562], [5.168, 4.333, 14.771], [1.213, 1.374, 13.937], [6.816, -0.028, 15.076], [2.885, 2.683, 17.463], [8.823, 9.284, 9.384]]}, "notes_on_the_results": {"known_limit": "Where our DFT code holds a lanthanide's 4f shell in the core, it uses pslibrary's PAW files with an added f projector. That projector was set by agreement with VASP, so a repeat in VASP isn't wholly independent. "}, "run_times": ["melt and quench of 2 cells with the learned potential PET-MAD, 64 runs (154 atoms): 1,974 to 5,751 s each on 4 vCPUs (AMD EPYC, Intel Xeon).", "r²SCAN relaxation in our DFT code, 128 runs (154 atoms): 101 to 719 s each on 16 vCPUs (AMD EPYC, Intel Xeon).", "HSE06 single point in our DFT code, 4 runs (154 atoms): 476 to 935 s each on 16 vCPUs (AMD EPYC, Intel Xeon)."]}